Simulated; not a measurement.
{"formula": "Sr2PtN2", "space_group": "I4/mmm", "property": "orbital make-up of the electronic states", "method": {"name": "r²SCAN, with Löwdin's projections of the states", "program": "our DFT code", "known_error": "In our tests on 61 crystals, our DFT code and VASP agreed within 0.05 eV on a centre and 1 point on a share nine times in ten, but another choice of orbitals often changes a share by 10 to 60% of itself, and typically moves a centre by 0.1 eV, or by 0.3 for an early metal's d and 0.7 for a metal's p."}, "notes": ["Our DFT code projects the states on free atoms' orbitals, made orthogonal by Löwdin's method, and our own script averages over energy, so counts and shares are approximate.", "A shell's centre is the mean energy of the middle 80% of its filled states, over all its element's atoms, and its marks are the means around their 10% and 90% points. Its count includes its share of the bonds, so a formally empty shell has one too.", "What a shell has below the lowest energy that is counted, as in the 2s bands of N, O and F, is left out, so its count can be short.", "Energies are from the valence-band top, and states are counted down to −12 eV. A shell may have gaps between its marks, so its centre is a mean and needn't be a level. Weight in a distant band can pull a mark far out, and the centre too.", "The shares of the highest filled and the lowest empty state are means over any states that are degenerate with them. Those within 0.3 eV can differ, since a flatter band nearby can outweigh that state.", "The rest of the states lies in shells that aren't named, such as most elements' outer s, or in no orbital, as between the atoms. Most metals' empty p shells aren't projected on, so their neighbours' counts and shares take in part of that weight.", "The empty d shell of Sr is projected on for the shares, and not for the counts.", "The d shell of Sr is wide enough to take in part of the neighbours' states, so its weight in the filled states can be too high.", "These states are calculated without spin–orbit coupling, which would split Pt 5d, and could mix or swap the make-up of the band edges.", "The remaining notes are on the crystal's structure and ground state.", "The ground state's two gaps alone don't show whether spin–orbit coupling has inverted the bands.", "The magnetic orders were compared without spin–orbit coupling, which is strong on Pt, and can change which is lowest.", "r²SCAN can choose the wrong magnetic order, or give one to a crystal that really has none."], "caution": "The crystal's structure or ground state is in some doubt; see the notes after the results.", "values": {"filled_shells": {"Pt 5d": {"electrons_per_atom": 8.4, "centre_eV": -3.66, "lower_mark_eV": -5.4, "upper_mark_eV": -1.6}, "N 2p": {"electrons_per_atom": 4.4, "centre_eV": -2.79, "lower_mark_eV": -5.3, "upper_mark_eV": -0.9}}, "shares_within_0.3_eV_of_the_valence_band_top_percent": {"N 2p": 61, "Pt 5d": 30, "Sr 4d": 7, "the rest": 2}, "shares_within_0.3_eV_of_the_conduction_band_bottom_percent": {"N 2p": 43, "Pt 5d": 34, "Sr 4d": 19, "the rest": 4}, "shares_of_the_highest_filled_state_percent": {"N 2p": 69, "Pt 5d": 29, "the rest": 2}, "shares_of_the_lowest_empty_state_percent": {"N 2p": 42, "Sr 4d": 32, "Pt 5d": 24, "the rest": 3}}, "structure": {"cell": {"a": 3.859, "c": 12.813}, "sites": [["Sr", "4e", 0, 0, 0.3516], ["Pt", "2a", 0, 0, 0], ["N", "4e", 0, 0, 0.1493]], "relaxed_in": "r²SCAN", "starting_structure": "a calculated one from the Materials Project"}, "ground_state": {"method": "r²SCAN", "program": "our DFT code", "energy_above_hull_meV_per_atom": 5, "magnetic_order": "antiferromagnetic"}, "notes_on_the_results": {"notes": ["The remaining notes are on the crystal's structure and ground state.", "Without a U, the gap in r²SCAN of a compound with moments on an open d shell can be several times too narrow."]}, "run_times": {"this_property": ["Our DFT code, r²SCAN single point with density of states, 2 runs (10 atoms, 6×6×6 k-mesh, 1,210-point k-mesh for the density of states, spin-polarised): 22 s each on 16 vCPUs (AMD EPYC).", "Of these, the runs added for the analysis of the shells (methods run: r²SCAN) used 5.9 vCPU-minutes.", "Of these, the runs added for the analysis of the band edges (methods run: r²SCAN) used 5.9 vCPU-minutes.", "A calculation may also rest on runs that weren't added for it."]}}